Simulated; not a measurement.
{"series": "The Ru vacancy on RuSi (CsCl type)", "what_changes": "the face", "about": "These values are gathered from the members' own records, and the series may have further members that aren't given here. A pair of members is compared in the methods that have both. The methods disagree on it if two put it in opposite orders, each by more than any stated margin, and it's otherwise too close to tell if one is within that margin. Signs are counted likewise. A percentage is null where the mean size is within the margin. Agreement between methods doesn't show that they're right.", "quantities": [{"quantity": "its migration barrier in the easiest direction, in eV", "methods_and_checks": ["Plane-wave DFT, on the structures of each member's meta-GGA, which began from a learned potential's search. PBEsol and RPBE are single points. A migration barrier is the highest saddle of the lowest route found on which the defect advances without end, over the lowest form that has the same atoms, which needn't lie on that route. The faces are bare and relaxed, and are ideal cuts unless a note says otherwise. A plane's energy here is the mean of an ideal cut's two sides, so a single face of another plane can be lower. This method missed its lab check. The main method differed from 11 measured barriers of a metal's own adatom, on faces of Al, Cu, Ir, Rh and W, by 22% on average (9 too high), and gave no value for 1 more. Our limit for passing is 20%. Vacancies, formation energies and compounds' faces are unchecked."], "members": [{"member": "(110)", "note": "Its cell has 80 sites.", "r²SCAN": 2.06, "PBEsol": 2.06, "RPBE": 1.82}, {"member": "(111)", "note": "Its cell has 99 sites. In r²SCAN the Si adatom on (111) forms for under 0.15 eV, so in equilibrium this face wouldn't stay as it was cut.", "r²SCAN": 2.59, "PBEsol": 2.7, "RPBE": 2.36}, {"member": "(210)", "note": "Its cell has 84 sites. In r²SCAN the Ru vacancy on (210) forms for under 0.15 eV, so in equilibrium this face wouldn't stay as it was cut. In r²SCAN the Si adatom on (210) forms for under 0.15 eV, so in equilibrium this face wouldn't stay as it was cut.", "r²SCAN": 0.95, "PBEsol": 1.16, "RPBE": 0.89}, {"member": "(211)", "note": "Its cell has 96 sites. Some of its structures, but not all, have moments on the slab's held underside, and their magnetism lowers them by up to 0.07 eV in r²SCAN. So that much of its energies' differences may not be the defect's own. In r²SCAN the Ru vacancy on (211) forms for under 0.15 eV, so in equilibrium this face wouldn't stay as it was cut. In r²SCAN the Si adatom on (211) forms for under 0.15 eV, so in equilibrium this face wouldn't stay as it was cut.", "r²SCAN": 2.07, "PBEsol": 2.43, "RPBE": 2.02}], "agreement": {"margin": 0.05, "all methods": {"on_each_member's_sign": {"agree": 4, "disagree": 0}, "on_each_pair's_order": {"agree": 5, "disagree": 0, "too_close_to_tell": 1}}, "PBEsol against r²SCAN": {"on_each_member's_sign": {"agree": 4, "disagree": 0}, "on_each_pair's_order": {"agree": 5, "disagree": 0, "too_close_to_tell": 1}, "mean_difference": 0.17, "mean_absolute_difference_as_percent_of_the_mean_size": 8.9, "mean_absolute_difference_in_changes_between_members_as_percent_of_their_mean_size": 23.9}, "RPBE against r²SCAN": {"on_each_member's_sign": {"agree": 4, "disagree": 0}, "on_each_pair's_order": {"agree": 5, "disagree": 0, "too_close_to_tell": 1}, "mean_difference": -0.145, "mean_absolute_difference_as_percent_of_the_mean_size": 7.6, "mean_absolute_difference_in_changes_between_members_as_percent_of_their_mean_size": 15.0}}}, {"quantity": "its activation energy in the easiest direction, with its effective formation from the bulk at the exact composition, in eV", "methods_and_checks": ["Plane-wave DFT, on the structures of each member's meta-GGA, which began from a learned potential's search. PBEsol and RPBE are single points. A migration barrier is the highest saddle of the lowest route found on which the defect advances without end, over the lowest form that has the same atoms, which needn't lie on that route. The faces are bare and relaxed, and are ideal cuts unless a note says otherwise. A plane's energy here is the mean of an ideal cut's two sides, so a single face of another plane can be lower. This method missed its lab check. The main method differed from 11 measured barriers of a metal's own adatom, on faces of Al, Cu, Ir, Rh and W, by 22% on average (9 too high), and gave no value for 1 more. Our limit for passing is 20%. Vacancies, formation energies and compounds' faces are unchecked."], "members": [{"member": "(110)", "note": "Its cell has 80 sites.", "r²SCAN": 2.25, "PBEsol": 2.47, "RPBE": 2.09}, {"member": "(111)", "note": "Its cell has 99 sites. In r²SCAN the Si adatom on (111) forms for under 0.15 eV, so in equilibrium this face wouldn't stay as it was cut.", "r²SCAN": 3.08, "PBEsol": 3.45, "RPBE": 2.78}], "agreement": {"margin": 0.05, "all methods": {"on_each_member's_sign": {"agree": 2, "disagree": 0}, "on_each_pair's_order": {"agree": 1, "disagree": 0}}, "PBEsol against r²SCAN": {"on_each_member's_sign": {"agree": 2, "disagree": 0}, "on_each_pair's_order": {"agree": 1, "disagree": 0}, "mean_difference": 0.295, "mean_absolute_difference_as_percent_of_the_mean_size": 11.1, "mean_absolute_difference_in_changes_between_members_as_percent_of_their_mean_size": 18.1}, "RPBE against r²SCAN": {"on_each_member's_sign": {"agree": 2, "disagree": 0}, "on_each_pair's_order": {"agree": 1, "disagree": 0}, "mean_difference": -0.23, "mean_absolute_difference_as_percent_of_the_mean_size": 8.6, "mean_absolute_difference_in_changes_between_members_as_percent_of_their_mean_size": 16.9}}}]}